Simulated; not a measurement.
{"material": "amorphous SiO₂/largely crystalline HfO₂ with an oxide layer of 50% Ce and 50% Te", "family": "dipole layers between amorphous silica and largely crystalline hafnia", "design": {"dopant": "Ce", "codopant": "Te", "share": 50}, "added_cations_1e14_per_cm2": {"Ce": 3.63, "Te": 3.63}, "method": "Learned potentials made this structure. NEP89 quenched the two films, and PET-MAD relaxed them, and then, with every mass set to 25 u, melted the middle of the stack at 5000 K, held it at 3200 K for 4.5 ps, cooled it to 1400 K in 9 ps and then to 100 K, and relaxed it. r²SCAN at 500 eV (PAW, Γ point, dipole correction) then relaxed it for up to 12 steps, towards 0.12 eV/Å. Atoms tagged 0 stayed where the potentials put them, and those tagged 2 moved as one body. The undoped stacks' and crystalline oxides' values were calculated beforehand in the DFT code, with the same PAW files. A threshold shift is the vacuum step of a blank, which is the same stack with a layer of HfO₂, less this stack's.", "check_against_measurements": "This method missed its check: for six elements, differences between mean shifts were 0.32 V off, where 0.25 was allowed and predicting no change gives 0.44. That supports a large change's direction, and not its size. The other quantities are unchecked. No measured shift was compared for Ce. No measured shift was compared for Te.", "limits": "There is no silicon channel, gate metal or fixed charge, and the layer was put at the interface by hand. The potentials have no explicit long-range electrostatics. PET-MAD's energies favour large dipoles more than r²SCAN's do, so it probably exaggerates differences between layers. The slab's free faces can set its gap. The melt's height is fixed by an assumed volume for each oxide, which the added thickness mostly repeats.", "note": "This is one small glass. Its step scatters from glass to glass by 0.6 to 1.2 V, depending on the layer, so only the mean of many is a prediction. A state's shares are as the DFT code divides it among the atoms, and another division would give other shares.", "zero_of_the_shifts": "The blank only adds HfO₂ to HfO₂, which should shift nothing, yet its vacuum step lies 0.26 ± 0.05 V from that of the stack with no layer, for an unknown cause. So the zero of these shifts is unsure by about that much, and those from the blank were mostly more negative than the measured ones.", "threshold_shift_of_all_cells_V": {"mean": -0.607, "standard_error": 0.07, "cells": 121, "mean_from_the_stack_with_no_layer": -0.352}, "r2SCAN": {"vacuum_step_hafnia_less_silica_eV": 0.213, "slab_gap_eV": 1.297, "highest_filled_state_shares": {"O": 0.95, "Si": 0.0, "Hf": 0.05, "Ce": 0.0, "Te": 0.0}, "lowest_empty_state_shares": {"O": 0.04, "Si": 0.0, "Hf": 0.0, "Ce": 0.96, "Te": 0.0}, "threshold_shift_V": -1.675, "largest_force_left_eV_per_angstrom": 0.06, "dopants": {"Ce": {"effective_coordination_number": 5.26, "oxygen_bond_angstrom": 2.256, "share_of_its_oxygens_on_Si": 0.53, "share_of_its_oxygens_on_Hf": 0.37}, "Te": {"effective_coordination_number": 3.18, "oxygen_bond_angstrom": 1.925, "share_of_its_oxygens_on_Si": 0.5, "share_of_its_oxygens_on_Hf": 0.33}}, "Si_O_Si_bridges": 39, "oxygens_on_one_Si": 18, "O_O_bonds": 0}, "structure_from_the_learned_potentials": {"cell_angstrom": [10.5, 10.5, 30.0], "elements": "O Si O O O O O O O O O O O Si Si Si O O Si Si O O O O Si Si O Si Si O Si O Si O O O O Si O Si Si O O O Si O O O O O Si O O O O O O O Si O Si O Si O O Si Si Si Si O O O Hf O O Hf Hf O O O O O O O O O O O O Hf O O O Hf O Hf O O O O O O Hf O Hf O O Hf Hf Hf O O Hf O O O Hf Hf O O O O Hf O Hf Hf O Hf O Hf O Hf O O Hf Hf O O O Hf O O O Hf O O O O O O O Ce Te Ce Te O O O Te O Te Ce O O O O Ce O", "tags": "011001110001000011001101111100011001001110000010100101100001111000110011111211222221112122211112112122211122112122221122112121221122211222111212111111111111111111111111", "positions_angstrom": [[9.02, 7.674, 6.266], [8.456, 7.322, 12.248], [3.026, 7.655, 11.216], [6.569, 7.898, 8.876], [5.704, 0.952, 7.917], [0.281, 7.318, 16.889], [7.053, 6.581, 12.666], [2.117, 1.379, 10.421], [7.184, 9.766, 6.328], [5.627, 4.313, 5.7], [6.888, 3.154, 7.584], [2.452, 3.061, 13.896], [9.786, 10.264, 6.225], [10.114, 6.482, 6.604], [3.222, 9.884, 6.546], [6.782, 3.162, 5.956], [7.486, 10.227, 10.339], [1.28, 6.032, 19.642], [4.653, 4.762, 6.965], [9.652, 3.538, 6.24], [5.611, 6.046, 10.538], [0.643, 7.017, 10.522], [3.261, 10.345, 8.098], [5.751, 2.622, 9.977], [5.776, 5.691, 12.118], [1.973, 7.798, 9.996], [1.755, 9.399, 9.809], [0.179, 5.669, 11.264], [9.175, 4.836, 8.862], [6.327, 1.685, 5.466], [5.993, 0.391, 6.394], [5.017, 9.234, 13.172], [1.109, 1.161, 11.768], [0.166, 2.249, 6.099], [3.303, 5.57, 6.541], [9.974, 4.564, 10.241], [5.41, 5.811, 7.931], [2.508, 6.942, 6.958], [1.749, 0.297, 12.931], [6.244, 2.592, 11.535], [7.767, 8.765, 9.578], [2.224, 7.022, 8.55], [3.272, 8.268, 6.466], [9.987, 6.098, 8.196], [8.67, 9.215, 6.756], [1.891, 0.118, 5.925], [8.383, 7.809, 10.689], [4.352, 3.371, 7.802], [5.568, 1.344, 12.272], [10.084, 5.055, 5.794], [0.534, 0.724, 6.628], [0.322, 4.464, 14.375], [1.067, 7.062, 6.246], [10.158, 0.441, 11.2], [7.888, 2.253, 11.46], [8.748, 9.251, 8.378], [8.274, 3.358, 5.384], [9.363, 3.619, 7.824], [5.638, 2.512, 8.391], [6.056, 4.056, 12.185], [5.384, 0.278, 13.516], [0.512, 2.585, 12.272], [9.795, 1.417, 16.49], [4.597, 10.316, 5.826], [0.81, 0.624, 8.258], [6.348, 6.304, 9.131], [1.192, 3.773, 13.197], [0.844, 3.617, 17.863], [2.168, 0.381, 9.147], [7.698, 5.417, 9.126], [5.101, 8.732, 16.037], [1.406, 4.972, 12.069], [4.263, 7.375, 19.681], [2.399, 9.255, 15.24], [3.549, 0.665, 20.16], [2.043, 0.692, 24.183], [1.919, 10.031, 20.485], [7.982, 9.505, 16.186], [3.792, 7.09, 24.615], [3.792, 9.897, 24.555], [7.291, 9.899, 24.563], [7.294, 1.841, 24.613], [3.793, 4.648, 24.56], [6.04, 4.449, 16.167], [7.289, 3.674, 21.024], [7.394, 8.754, 20.988], [9.033, 4.694, 22.607], [6.058, 6.423, 20.029], [9.042, 7.416, 22.799], [9.042, 0.694, 24.185], [5.541, 9.942, 22.602], [1.643, 4.756, 17.027], [3.673, 8.729, 20.994], [5.68, 0.008, 20.376], [3.235, 0.417, 17.314], [2.043, 5.942, 24.187], [0.334, 0.699, 20.301], [5.608, 1.42, 18.905], [9.032, 9.943, 22.601], [1.911, 8.885, 18.764], [7.291, 4.65, 24.569], [5.542, 4.694, 22.606], [5.544, 0.693, 24.187], [5.651, 8.944, 19.06], [5.519, 4.492, 20.393], [0.307, 8.625, 20.913], [3.793, 1.838, 24.613], [0.294, 3.279, 23.087], [9.11, 10.23, 20.493], [2.132, 4.494, 20.533], [2.041, 4.69, 22.605], [7.288, 4.365, 18.761], [3.795, 8.528, 23.084], [2.044, 2.164, 22.796], [5.543, 7.415, 22.802], [2.04, 9.939, 22.6], [0.289, 7.589, 18.994], [7.436, 7.75, 19.248], [0.291, 9.898, 24.553], [0.294, 7.09, 24.613], [9.09, 8.908, 18.898], [3.678, 2.828, 16.559], [0.294, 8.527, 23.083], [0.532, 2.43, 16.771], [7.293, 3.284, 23.09], [1.042, 5.967, 15.481], [7.294, 7.092, 24.616], [3.794, 3.279, 23.087], [4.498, 4.139, 18.553], [9.014, 4.482, 20.267], [0.295, 1.839, 24.612], [9.042, 5.944, 24.19], [5.545, 2.166, 22.801], [8.417, 7.061, 15.243], [3.315, 8.923, 16.932], [5.544, 5.943, 24.191], [9.043, 2.167, 22.799], [0.292, 4.648, 24.558], [8.604, 8.602, 13.203], [3.784, 1.931, 18.558], [3.879, 3.294, 20.929], [2.043, 7.413, 22.798], [8.816, 0.997, 17.718], [7.292, 8.533, 23.087], [1.94, 3.088, 18.953], [3.68, 7.107, 17.837], [4.311, 0.954, 14.497], [2.867, 6.43, 15.072], [9.517, 6.116, 12.286], [0.113, 0.285, 15.671], [8.543, 1.909, 15.486], [3.094, 7.818, 13.352], [8.759, 1.165, 10.176], [6.634, 8.043, 14.867], [4.107, 4.668, 16.746], [9.926, 4.034, 18.472], [8.991, 6.415, 19.712], [0.252, 3.728, 21.014], [7.202, 0.738, 16.326], [4.626, 6.205, 13.09], [7.64, 5.065, 17.05], [2.383, 1.192, 15.068], [3.754, 5.762, 20.685], [7.48, 0.795, 20.57], [6.765, 0.177, 14.386], [0.728, 7.448, 14.039], [9.961, 8.708, 15.095], [6.956, 6.795, 17.414]]}, "structure_after_r2SCAN": {"cell_angstrom": [10.5, 10.5, 30.0], "elements": "O Si O O O O O O O O O O O Si Si Si O O Si Si O O O O Si Si O Si Si O Si O Si O O O O Si O Si Si O O O Si O O O O O Si O O O O O O O Si O Si O Si O O Si Si Si Si O O O Hf O O Hf Hf O O O O O O O O O O O O Hf O O O Hf O Hf O O O O O O Hf O Hf O O Hf Hf Hf O O Hf O O O Hf Hf O O O O Hf O Hf Hf O Hf O Hf O Hf O O Hf Hf O O O Hf O O O Hf O O O O O O O Ce Te Ce Te O O O Te O Te Ce O O O O Ce O", "tags": "011001110001000011001101111100011001001110000010100101100001111000110011111211222221112122211112112122211122112122221122112121221122211222111212111111111111111111111111", "positions_angstrom": [[9.02, 7.674, 6.266], [8.589, 7.274, 12.168], [3.127, 7.645, 11.145], [6.569, 7.898, 8.876], [5.704, 0.952, 7.917], [0.428, 7.232, 16.692], [7.183, 6.547, 12.574], [2.143, 1.38, 10.406], [7.184, 9.766, 6.328], [5.627, 4.313, 5.7], [6.888, 3.154, 7.584], [2.557, 2.984, 13.773], [9.786, 10.264, 6.225], [10.114, 6.482, 6.604], [3.222, 9.884, 6.546], [6.782, 3.162, 5.956], [7.532, 10.165, 10.377], [1.506, 5.92, 19.391], [4.653, 4.762, 6.965], [9.652, 3.538, 6.24], [5.62, 6.026, 10.532], [0.714, 6.986, 10.53], [3.261, 10.345, 8.098], [5.783, 2.652, 9.963], [5.876, 5.678, 12.099], [2.018, 7.795, 9.996], [1.76, 9.394, 9.807], [0.267, 5.609, 11.225], [9.175, 4.836, 8.862], [6.327, 1.685, 5.466], [5.993, 0.391, 6.394], [5.197, 9.195, 12.978], [1.142, 1.088, 11.746], [0.166, 2.249, 6.099], [3.303, 5.57, 6.541], [10.008, 4.538, 10.207], [5.41, 5.811, 7.931], [2.508, 6.942, 6.958], [1.81, 0.187, 12.858], [6.321, 2.596, 11.504], [7.791, 8.727, 9.582], [2.224, 7.022, 8.55], [3.272, 8.268, 6.466], [9.987, 6.098, 8.196], [8.67, 9.215, 6.756], [1.891, 0.118, 5.925], [8.485, 7.725, 10.598], [4.352, 3.371, 7.802], [5.629, 1.341, 12.197], [10.084, 5.055, 5.794], [0.534, 0.724, 6.628], [0.415, 4.404, 14.273], [1.067, 7.062, 6.246], [10.189, 0.389, 11.164], [7.952, 2.231, 11.395], [8.748, 9.251, 8.378], [8.274, 3.358, 5.384], [9.363, 3.619, 7.824], [5.638, 2.512, 8.391], [6.161, 4.051, 12.171], [5.536, 0.218, 13.397], [0.527, 2.494, 12.264], [9.956, 1.374, 16.291], [4.597, 10.316, 5.826], [0.81, 0.624, 8.258], [6.348, 6.304, 9.131], [1.275, 3.688, 13.114], [1.063, 3.542, 17.628], [2.168, 0.381, 9.147], [7.698, 5.417, 9.126], [5.203, 8.662, 15.819], [1.496, 4.851, 11.954], [4.504, 7.228, 19.467], [2.499, 9.206, 15.165], [3.778, 0.547, 19.978], [2.271, 0.548, 23.924], [2.132, 9.928, 20.252], [8.106, 9.432, 16.015], [4.02, 6.947, 24.356], [4.02, 9.754, 24.296], [7.519, 9.756, 24.304], [7.522, 1.697, 24.355], [4.021, 4.505, 24.302], [6.264, 4.298, 15.922], [7.528, 3.54, 20.764], [7.599, 8.626, 20.719], [9.26, 4.551, 22.348], [6.307, 6.29, 19.778], [9.269, 7.272, 22.54], [9.27, 0.55, 23.926], [5.769, 9.799, 22.343], [1.869, 4.667, 16.786], [3.895, 8.602, 20.734], [5.902, -0.145, 20.156], [3.384, 0.354, 17.182], [2.271, 5.799, 23.929], [0.544, 0.576, 20.066], [5.833, 1.294, 18.686], [9.259, 9.8, 22.342], [2.079, 8.798, 18.524], [7.518, 4.507, 24.31], [5.769, 4.551, 22.347], [5.772, 0.55, 23.928], [5.86, 8.819, 18.8], [5.768, 4.376, 20.154], [0.524, 8.497, 20.664], [4.02, 1.695, 24.354], [0.521, 3.136, 22.828], [9.316, 10.112, 20.256], [2.358, 4.394, 20.288], [2.268, 4.547, 22.346], [7.517, 4.247, 18.487], [4.022, 8.385, 22.825], [2.271, 2.02, 22.537], [5.771, 7.272, 22.543], [2.268, 9.796, 22.341], [0.474, 7.473, 18.804], [7.647, 7.64, 18.977], [0.518, 9.754, 24.294], [0.521, 6.947, 24.354], [9.292, 8.806, 18.642], [3.91, 2.713, 16.372], [0.521, 8.384, 22.824], [0.735, 2.344, 16.551], [7.52, 3.14, 22.831], [1.202, 5.922, 15.325], [7.522, 6.948, 24.357], [4.021, 3.136, 22.828], [4.715, 4.084, 18.304], [9.24, 4.368, 20.027], [0.522, 1.696, 24.353], [9.269, 5.801, 23.932], [5.773, 2.022, 22.542], [8.616, 6.995, 15.053], [3.46, 8.859, 16.826], [5.772, 5.8, 23.932], [9.271, 2.024, 22.54], [0.519, 4.505, 24.299], [8.743, 8.586, 13.069], [4.019, 1.862, 18.434], [4.112, 3.144, 20.612], [2.27, 7.27, 22.539], [8.991, 0.922, 17.512], [7.52, 8.389, 22.828], [2.144, 2.996, 18.711], [3.874, 7.004, 17.642], [4.443, 0.793, 14.413], [3.011, 6.437, 14.94], [9.622, 6.054, 12.262], [0.257, 0.231, 15.476], [8.708, 1.877, 15.301], [3.231, 7.858, 13.307], [8.792, 1.093, 10.153], [6.777, 7.954, 14.739], [4.335, 4.54, 16.496], [10.141, 3.97, 18.208], [9.204, 6.307, 19.454], [0.476, 3.611, 20.754], [7.378, 0.69, 16.138], [4.799, 6.228, 13.122], [7.849, 4.943, 16.786], [2.52, 1.125, 14.996], [4.0, 5.626, 20.483], [7.688, 0.666, 20.358], [6.946, 0.16, 14.215], [0.919, 7.41, 13.86], [10.113, 8.656, 14.934], [7.121, 6.658, 17.146]]}, "run_times": ["melt and quench of 2 cells with the learned potential PET-MAD, 64 runs (168 atoms): 3,313 to 7,117 s each on 4 vCPUs (AMD EPYC).", "r²SCAN relaxation, 127 runs (168 atoms): 425 to 18,325 s each on 16 vCPUs (AMD EPYC, Intel Xeon).", "HSE06 single point, 4 runs (168 atoms): 764 to 3,109 s each on 16 vCPUs (AMD EPYC, Intel Xeon)."]}